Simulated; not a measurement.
{"formula": "Li3CeY2Se6", "space_group": "C2/m", "property": "refractive index and optical absorption", "method": {"name": "r²SCAN by independent particles, moved to HSE06's gap, without excitons, local fields, phonons or spin–orbit coupling", "program": "dft", "known_error": "We have no test on magnets, and in our tests on 54 other crystals with direct gaps over 1.2 eV, it missed the refractive index measured below the gap by 3% on average."}, "notes": ["Spin–orbit coupling, which is left out, splits a partly filled f shell, and may change the gap and this spectrum markedly.", "The onsets share the error of HSE06's gap. We have no test on such magnets, and in our tests on 44 magnetic insulators of 3d metals HSE06 missed the measured gap by 0.7 eV on average.", "Coordinates of k are in the reciprocal axes of the conventional cell.", "The remaining notes are on the crystal's structure and ground state.", "r²SCAN leaves the 4f electron of trivalent Ce at the Fermi level, which can make an insulator a metal. A partly filled 4f shell has several states in r²SCAN, and a calculation can end in one that is up to 0.1 eV per atom above the lowest.", "Beside the open 4f shell of trivalent Ce, Eu or Yb, the gap in r²SCAN usually opens at the 4f levels, and was 4 to 8 times too narrow in our tests on five oxides.", "r²SCAN can choose the wrong magnetic order, or give one to a crystal that really has none."], "caution": "Some of these results are doubtful; see the notes after them.", "structure": {"cell": {"a": 7.147, "b": 12.383, "c": 6.921, "beta": 110.09}, "sites": [["Li", "2a", 0, 0, 0], ["Li", "4g", 0, 0.3302, 0], ["Ce", "2d", 0, 0.5, 0.5], ["Y", "4h", 0, 0.1665, 0.5], ["Se", "4i", 0.2417, 0, 0.7549], ["Se", "8j", 0.2444, 0.1715, 0.2471]], "relaxed_in": "r²SCAN", "starting_structure": "a calculated one from the Alexandria database"}, "values": {"refractive_index_at_long_wavelengths": 2.23, "electronic_permittivity": 4.97, "refractive_index_at_589_nm": 2.31, "refractive_index_at_589_nm_by_polarisation": {"perpendicular to the ab plane": 2.24, "along a": 2.33, "along b": 2.34}, "birefringence_at_long_wavelengths": 0.078, "birefringence_at_589_nm": 0.091, "abbe_number": null, "onset_of_direct_absorption_at_1_per_μm_eV": 3.12, "onset_above_band_gap_eV": 0.7, "onset_of_direct_absorption_at_10_per_μm_eV": 5.1, "direct_absorption_at_589_nm_per_μm": 0, "efficiency_of_an_ideal_solar_cell_0.5_μm_thick_by_direct_absorption_percent": 2.1}, "ground_state": {"method": "r²SCAN", "program": "dft", "energy_above_hull_meV_per_atom": 2, "magnetic_order": "ferromagnetic", "kind_of_order_is_decided_in_this_method": false}, "notes_on_the_results": {"notes": ["Every transition is moved up by 2.11 eV, which makes the least direct gap 2.87 eV, as in HSE06. The band gap in HSE06 is 2.41 eV, and without a phonon or the flip of a spin nothing is absorbed between the two.", "The transition across r²SCAN's least direct gap, at the zone-boundary point k = (0, 1, 0), is weak: its Kane energy 2|p|²/m is 0.02 eV, as a mean over polarisations. The first transition at that point whose mean Kane energy is 1 eV or more lies 2.30 eV higher.", "Some polarisation reaches 1 per μm at 3.09 eV, but from 3.26 to 4.67 eV none does, and only at 4.75 eV do they all. The first polarisation lies at 8° from a and the last at 34° from c, 68° apart. In between, the strongest absorption falls back to 0.25 per μm, at 4.43 eV.", "Up to 10 eV, the mean ε₂, smoothed by 0.1 eV, has peaks of 0.15 at 3.2 eV, 9.6 at 5.7 eV and 11 at 8.0 eV.", "The mean index rises by 0.0584 from 656 to 486 nm, for an Abbe number of 22.3, which doesn't count, since with the flip of a spin the crystal could absorb some of that light across its band gap.", "Sunlight (AM1.5G) offers 7.3 mA/cm² above the band gap of 2.41 eV, of which a film 500 nm thick on a mirror, with no reflection at its front, absorbs 1.1 by direct transitions. With only the radiative loss of a perfect absorber with that gap, a film's efficiency would be 2.1%. That is as uncertain as the absorption near the edge.", "The shift exceeds the gap that it corrects, so the strength of the absorption near the edge is uncertain. Where that absorption is strong, the index is uncertain too, even at long wavelengths. In a magnet one shift for all transitions is crude, and those within an ion's own shell, which colour many such crystals, are missing. r²SCAN misplaces the f levels of Ce, so the transitions from or to them are unreliable.", "A weaker band lies below the main absorption, and the onset at 1 per μm may be either's.", "The remaining notes are on the crystal's structure and ground state.", "The magnetic order is undecided, since the lowest states are too close to rank with confidence."]}, "run_times": {"this_property": ["HSE06 single point with band energies, with its SCF unconverged, 2 runs (12 atoms, 3×3×3 k-mesh, spin-polarised): 72 s (bands at 6 k-points) and 97 s (bands at 1 k-point) on 16 vCPUs (Intel Xeon).", "HSE06 single point with band energies, 2 runs (12 atoms, 3×3×3 k-mesh, spin-polarised): 6.6 min (bands at 1 k-point) and 6.8 min (bands at 6 k-points) on 16 vCPUs (Intel Xeon).", "r²SCAN single point with independent-particle optics, 2 runs (12 atoms, 160 k-points, spin-polarised): 61 s (1 k-point for the optics, 41 empty bands) and 12 min (76 empty bands, k·p interpolation between the k-points) on 16 vCPUs (Intel Xeon).", "Together these used 7.8 vCPU-hours."]}}